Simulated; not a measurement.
{"step": "N2H4* → 2 NH2*", "covered_by": "PhEt*, 3 in the cell, or 1.8 a nm²", "abbreviations": {"PhEt": "ethylbenzene, C8H10"}, "face": "Ru(10-15)", "about": "Part of a network of reactions for the thermal atomic layer deposition of Ru on itself. The slab was cut from the crystal at rev-vdW-DF2's lattice (a = 2.711, c = 4.276 Å), and is 7.2 Å thick, with its lowest 50% of atoms held. It has narrow (0001) terraces, between steps of both close-packed sorts. In rev-vdW-DF2's tests of this slab with Cl, CO and an adatom, a finer k-mesh than the energies' moved an energy of adsorption by up to 0.01 eV (0.6%), a wider cell (where the site was the same) by 0.01 eV (0.6%), and more held layers by 0.13 eV (7.0%), where the percentages are of those energies' mean size.", "method": "Plane-wave PAW DFT in our DFT code. rev-vdW-DF2 made the structures and vibrations, from starts that learned potentials proposed, and r²SCAN+rVV10, optB88-vdW and RPBE are single points on those structures. optB88-vdW is close kin to rev-vdW-DF2, so their agreement shows little. RPBE has no dispersion, so it binds large fragments too weakly, to the slab and to each other. A star marks what is adsorbed. Energies are electronic, with no zero-point energy unless they say so. PET-MAD ran with D3 dispersion. The slab is Ru100, with its lowest 50 atoms held, in a cell of 1.69 nm² by 25 Å, with a dipole correction. Its k-mesh is 2×2 shifted for structures and 2×2 shifted for energies, which are extrapolated from a Gaussian smearing of 0.2 eV. Each energy had a search for lower electronic states. rev-vdW-DF2's also tested for a magnet, and the other methods have spin only where it found one. In a bond or a structure the slab's atoms are marked (s) and the layer's (l), and z is from the slab's highest atom under the layer alone. Atoms count as bonded within 1.22 times the sum of their covalent radii plus 0.1 Å, and hollows of different stacking aren't told apart. Wavenumbers are with the slab held still, so by the reduced mass the stretch of a bond to one of its atoms is too low, by up to about half where that atom is much the lighter. The layer is held still too, so the stretch of a heavy atom's bond to one of its light atoms can be several times too low. The layer's copies are spectators, and whatever the equation names is added to them. Every structure has that same count, which stay whole on the slab but are arranged anew, and its energy is taken against the layer alone, as its own search arranged it, which needn't be the lowest way. What is added can squeeze the spectators into the rest of a small cell, which can cost more than on a wide face at this coverage. Only a metal atom that is added, bare or in a complex, may bond to spectators, and not if one of its ligands is their like. Any other bond to one counts as another species, and so as another step. Whether such a layer would form, or last at a process's temperature, isn't tested here. Each reactant and product is at its lowest found, in a cell of its own with the whole layer.", "the_layer_alone_in_rev-vdW-DF2": {"copies_by_their_bonds": {"C to 1 Ru (×6)": 2, "C to 1 Ru (×5)": 1}}, "search": "The learned potential PET-MAD began 18 scans and 40 guesses with the bonds half made, tried tops in 64 further arrangements of the spectators, and refined the lowest. DFT tried 3 of its lowest paths, and a lower one may exist. Moves between sites, of the spectators too, are taken to be faster than the step.", "known_errors": ["Against 15 barriers of small molecules on Ru, Rh, Ir and NiAl, derived from measurements (three are those of functionals that match molecular beams, one of them RPBE), the mean absolute error was 0.41 eV (46% of the mean size) in rev-vdW-DF2, 0.50 (55%) in r²SCAN+rVV10, 0.35 (39%) in optB88-vdW and 0.16 (18%) in RPBE. On average rev-vdW-DF2 put the 7 from the gas 0.56 eV (77%) too low, the 5 splittings on the surface 0.29 eV (31%) too low and the 3 recombinations 0.28 eV (22%) too high. In rev-vdW-DF2, 29 differences between them of over 0.2 eV (0.87 on average) were 58% off, and 86% had the right sign. So rev-vdW-DF2 missed our pass mark (0.2 eV and 25%, with differences under 50% off and 85% right in sign). RPBE met it. Trends between faces are barely tested. No measured case had a halogen, a precursor or a large ligand, or was on Mo or a silicide.", "That check is of clean faces. Among spectators only two values were checked, water's binding among O on Ru and CO's barrier to burning among O on Rh (with 0.44 of a layer, against the measured 0.5), and the mean absolute error was 0.18 eV (20% of the mean size) in rev-vdW-DF2, 0.33 (37%) in r²SCAN+rVV10, 0.18 (21%) in optB88-vdW and 0.27 (30%) in RPBE. These are too few for a pass.", "A lower arrangement may exist. A fragment that is no step's reactant has seldom had such a start.", "Of 161 random states and tops on covered faces, a search twice as long from another seed found one lower by over 0.1 eV for 29 (18%), by 1.12 eV at most, and only a higher one for 25. It found one for 1 of the 2 that had none.", "In 14 random cases with no spin in the narrower cells, VASP's r²SCAN+rVV10 gave the saddles' heights over their two ends within 0.008 eV of this program's on average (1.0% of their mean size), and 0.04 eV at worst."], "outcome": "The top is a saddle that was converged on DFT's forces, with a negative curvature along its mode. DFT relaxations from its two sides gave the structures before and after it. Those could stop at 0.05 eV/Å, so either may be a shelf and no true minimum.", "top_above_the_reactants_eV": {"covered": {"rev-vdW-DF2": 0.35, "r²SCAN+rVV10": 0.37, "optB88-vdW": 0.31, "RPBE": 0.63, "range": "0.32 eV, 77% of their mean size (0.06 eV without RPBE)"}, "clean": {"rev-vdW-DF2": 0.3, "r²SCAN+rVV10": 0.39, "optB88-vdW": 0.26, "RPBE": 0.27}}, "top_above_the_free_molecule_eV": {"covered": {"rev-vdW-DF2": -1.09, "r²SCAN+rVV10": -1.17, "optB88-vdW": -1.12, "RPBE": -0.08, "range": "1.09 eV, 126% of their mean size (0.08 eV without RPBE)", "signs": "agree"}, "clean": {"rev-vdW-DF2": -1.74, "r²SCAN+rVV10": -1.85, "optB88-vdW": -1.74, "RPBE": -0.92}}, "top_above_the_products_eV": {"covered": {"rev-vdW-DF2": 2.95, "r²SCAN+rVV10": 3.16, "optB88-vdW": 2.96, "RPBE": 3.12, "range": "0.21 eV, 7% of their mean size (0.21 eV without RPBE)"}, "clean": {"rev-vdW-DF2": 2.72, "r²SCAN+rVV10": 2.93, "optB88-vdW": 2.72, "RPBE": 2.76}}, "reaction_energy_eV": {"covered": {"rev-vdW-DF2": -2.6, "r²SCAN+rVV10": -2.79, "optB88-vdW": -2.65, "RPBE": -2.5, "range": "0.29 eV, 11% of their mean size (0.19 eV without RPBE)", "signs": "agree"}, "clean": {"rev-vdW-DF2": -2.42, "r²SCAN+rVV10": -2.54, "optB88-vdW": -2.46, "RPBE": -2.49}}, "rise_of_the_top_from_the_clean_face_eV": {"rev-vdW-DF2": 0.66, "r²SCAN+rVV10": 0.68, "optB88-vdW": 0.62, "RPBE": 0.84, "range": "0.22 eV, 31% of their mean size (0.06 eV without RPBE)", "signs": "agree"}, "rates": {"about": "By transition-state theory, at kT/h over the highest in free energy of the top and the two sides, with no tunnelling, diffusion or count of equivalent paths. Where two fragments meet, a constant is per site, and is to be multiplied by both coverages. The adsorbate's atoms vibrate harmonically on a rigid slab, with imaginary modes and those under 50 cm⁻¹ raised to that, which understates the entropy of what is loosely bound. They leave out the layer's own vibrations and the entropy of its arrangements.", "°C": [200, 300, 400], "forward": {"rev-vdW-DF2_zero_point_change_to_the_top_eV": -0.1, "rev-vdW-DF2_prefactor_over_the_top_at_300_°C_per_s": "1.2e+13", "log10_rate_constant_per_s": {"rev-vdW-DF2": [10.4, 10.9, 11.3], "r²SCAN+rVV10": [10.1, 10.7, 11.1], "optB88-vdW": [10.8, 11.2, 11.6], "RPBE": [7.4, 8.4, 9.2], "range": [3.4, 2.8, 2.4], "range_without_RPBE": [0.7, 0.5, 0.5]}}, "backward": {"rev-vdW-DF2_zero_point_change_to_the_top_eV": 0.0, "rev-vdW-DF2_prefactor_over_the_top_at_300_°C_per_s": "1.4e+13", "log10_rate_constant_per_s": {"rev-vdW-DF2": [-18.3, -12.8, -8.9], "r²SCAN+rVV10": [-20.6, -14.7, -10.5], "optB88-vdW": [-18.4, -12.9, -9.0], "RPBE": [-20.1, -14.3, -10.2], "range": [2.3, 1.9, 1.6], "range_without_RPBE": [2.3, 1.9, 1.6]}}, "from_the_gas": {"about": "Of an ideal gas that is trapped at every collision, and then either leaves or takes this step, on 15 sites a nm². It assumes a free way to where the path begins, which may be a ready hole in the layer, so the real chance may be orders of magnitude lower.", "collisions_per_site_and_s_at_10_Pa": [14000.0, 13000.0, 12000.0], "log10_chance_per_collision_if_the_way_in_is_free": {"rev-vdW-DF2": [0.0, 0.0, 0.0], "r²SCAN+rVV10": [0.0, 0.0, 0.0], "optB88-vdW": [0.0, 0.0, 0.0], "RPBE": [-2.9, -2.9, -3.0], "range": [2.9, 2.9, 3.0], "range_without_RPBE": [0.0, 0.0, 0.0]}}}, "in_rev-vdW-DF2": {"apart": {"N2H4*": "N to 1 Ru (×2)", "NH2*": "N to 2 Ru"}, "along_the_path": {"before": {"eV_against_the_top_on_the_structures_mesh": -0.27, "parting_N1–N4_Å": 1.46, "bonded": "N to 1 Ru (×2)"}, "top": {"eV_against_the_top_on_the_structures_mesh": 0.0, "parting_N1–N4_Å": 1.78, "bonded": "N to 1 Ru (×2)"}, "after": {"eV_against_the_top_on_the_structures_mesh": -2.34, "parting_N1–N4_Å": 2.95, "bonded": "N to 2 Ru (×2)"}}, "at_the_top": {"bonds_to_the_slab_Å": {"N1–Ru(s)": [2.09], "N4–Ru(s)": [2.05]}, "own_bonds_Å": {"N1–H2": 1.03, "N1–H3": 1.03, "N1–N4": 1.78, "N4–H5": 1.03, "N4–H6": 1.03}, "bader_charge_e": -0.09, "bader_charges_e": {"N1": -0.77, "H2": 0.36, "H3": 0.35, "N4": -0.77, "H5": 0.37, "H6": 0.37}, "work_function_eV": {"the_layer_alone": 3.6, "with_it": 3.17}, "wavenumbers_cm-1": "488i 80 103 217 370 417 494 520 847 906 938 948 1433 1464 3265 3286 3379 3395", "to_the_nearest_spectators_Å": ["H5–H(l) 2.20", "N1–H(l) 2.40", "H3–H(l) 2.54"], "structure_Å": "N1 0.00 0.00 1.99; H2 0.69 0.63 2.41; H3 -0.75 -0.17 2.67; N4 0.87 -1.55 1.93; H5 0.38 -2.13 2.62; H6 1.81 -1.32 2.28; Ru(s) -0.51 0.30 -0.01; Ru(s) 0.72 -2.04 -0.05; H(l) 0.11 -4.20 3.31; H(l) -0.50 2.32 2.34; H(l) -2.89 -0.83 1.47"}}, "notes": ["Some of the clean face's values are from a cell of another width."], "doubts": ["The barrier to getting through the layer from the gas has no estimate here, and may be what limits this step."], "run_times": ["a search for a fragment's layers with the learned potential PET-MAD (190 atoms): 4,506 s on 16 vCPUs (AMD EPYC).", "anneals by molecular dynamics, and relaxations with a learned potential, and not DFT (154 atoms): 36 s on one shared H100.", "relaxations with a learned potential, and not DFT (154 atoms): 2 s on one shared H100.", "rev-vdW-DF2 relaxation of a slab in our DFT code, 4 runs (154 atoms): 622 to 1,296 s each on 16 vCPUs (AMD EPYC).", "rev-vdW-DF2 single point on a slab in our DFT code, with a search for lower electronic states, 4 runs (154 to 160 atoms): 62 to 994 s each on 16 vCPUs (AMD EPYC).", "a search for a fragment's poses with the learned potential PET-MAD (106 atoms): 258 s on 16 vCPUs (AMD EPYC).", "a search for a step's saddles with the learned potential PET-MAD, 2 runs (106 to 160 atoms): 1,205 to 2,381 s each on 16 vCPUs (AMD EPYC, Intel Xeon).", "a search for a fragment's poses among spectators with the learned potential PET-MAD (160 atoms): 846 s on 16 vCPUs (Intel Xeon).", "rev-vdW-DF2 search for a saddle and its ends in our DFT code, with the learned potential PET-MAD choosing the steps (160 atoms): 2,507 s on 16 vCPUs (AMD EPYC).", "r²SCAN+rVV10 single point on a slab in our DFT code, with a search for lower electronic states, 2 runs (154 to 160 atoms): 317 to 461 s each on 16 vCPUs (AMD EPYC, Intel Xeon).", "optB88-vdW single point on a slab in our DFT code, with a search for lower electronic states, 2 runs (154 to 160 atoms): 121 s each on 16 vCPUs (AMD EPYC, Intel Xeon).", "RPBE single point on a slab in our DFT code, with a search for lower electronic states, 2 runs (154 to 160 atoms): 70 to 196 s each on 16 vCPUs (AMD EPYC, Intel Xeon).", "rev-vdW-DF2 force constants of an adsorbate by finite differences in our DFT code (160 atoms): 1,690 s on 16 vCPUs (AMD EPYC)."]}